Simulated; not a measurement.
{"formula": "CaMgAu5", "space_group": "I-4m2", "property": "Mössbauer parameters", "of": {"nucleus": "197Au"}, "method": {"name": "r²SCAN", "program": "dft", "known_error": "Those of linear gold(I) were 11 to 38% too small, and those of square-planar gold(III) up to 1.9 mm/s off, most of all where the measured one is near zero."}, "notes": ["Spin–orbit coupling is left out, which can move the gradients at and beside Au. In our tests it moved some heavy elements' by next to nothing, and Bi's in Bi₂Se₃ by over half.", "Where the asymmetry is near 1, the signs and Vzz's axis say little.", "The line was fitted to shifts from −1.47 to +2.45 mm/s, so one outside that range may be further off."], "values": {"sites": {"Au1": {"isomer_shift_mm_per_s": null, "quadrupole_splitting_mm_per_s": 0.74, "Vzz_1e21_V_per_m2": 7.0, "asymmetry": 0, "Vzz_axis": "along c (towards a neighbouring Mg)"}, "Au2": {"isomer_shift_mm_per_s": null, "quadrupole_splitting_mm_per_s": -1.85, "Vzz_1e21_V_per_m2": -15.2, "asymmetry": 0.96, "Vzz_axis": "towards a neighbouring Au"}}}, "structure": {"cell": {"a": 7.115, "c": 5.367}, "sites": [["Ca", "2a", 0, 0, 0], ["Mg", "2c", 0, 0.5, 0.25], ["Au", "2d", 0, 0.5, 0.75], ["Au", "8g", 0.3021, 0.3021, 0]], "relaxed_in": "r²SCAN", "starting_structure": "a calculated one, made by putting other elements into a structure from the Materials Project or the Crystallography Open Database and relaxing it with the learned potential PET-OMat"}, "ground_state": {"method": "r²SCAN", "program": "dft", "energy_above_hull_meV_per_atom": 0, "magnetic_order": "none"}, "notes_on_the_results": {"notes": ["The parameters are for atoms at rest. Velocities are for the γ ray of 77.3 keV. The splitting has the sign of eQVzz, for the ground level's tabulated quadrupole moment Q of +547 mb (Stone, IAEA, INDC(NDS)-0833, 2021). A site's number counts its element's sites in the structure's order.", "At Au1 the isomer shift comes out as +0.85 mm/s.", "At Au2 the isomer shift comes out as +2.88 mm/s.", "By Löwdin's projections in the DFT code, Au1's d orbitals hold 9.77 electrons, and dxy + dx²−y² − (dxz + dyz)/2 − dz² is 0.00, with z along the axis of Vzz; Au2's d orbitals hold 9.77 electrons, and dxy + dx²−y² − (dxz + dyz)/2 − dz² is +0.01, with z along the axis of Vzz. These counts move charge from anions to cations, so they compare only between sites with like neighbours, and to about 0.03 electron. A positive imbalance makes Vzz more positive, but uneven p orbitals, which aren't counted, often outweigh it.", "The isomer shift is against a source in Pt, from the density at the nucleus by a straight line that is fitted to the measured shifts of 12 sites. It misses those by nearly a fifth of their range, so the shift isn't given as a value."]}, "run_times": {"this_property": ["r²SCAN single point with electric field gradients (7 atoms, 2,916 k-points): 57 s on 4 vCPUs (Intel Xeon).", "r²SCAN single point with electric field gradients on a coarser k-mesh as a check (7 atoms, 1,372 k-points): 52 s on 4 vCPUs (Intel Xeon).", "r²SCAN single point (7 atoms, 9×9×9 k-mesh): 24 s on 4 vCPUs (AMD EPYC).", "Together these used 8.9 vCPU-minutes."]}}